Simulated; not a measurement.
{"material": "Fm-3m PtSn₂(110) on Cmcm V₂B₃(010)", "family": "joints between two conductors", "design": {"substrate": "V2B3", "film": "PtSn2", "fit": 1}, "method": "One abrupt interface between two stoichiometric slabs in vacuum, at 0 K, with the film strained to the substrate. Indices are on the axes of each space group's standard setting. Each crystal was relaxed beforehand in r²SCAN+rVV10 in VASP. The learned potential PET-MAD ranked its faces and endings, and with D3 chose the arrangement, and but for magnetic metals and some other magnets set the film's thinning and inner displacements and each slab's far face, which DFT holds as they are. r²SCAN+rVV10 in our DFT code (PAW, 480 eV, dipole correction) relaxed up to 6 Å on each side of the interface, and the same atoms of each slab alone, for up to three pairs of endings. The values are those of the pair with the highest work of separation less the cost of its two cuts, which is the potential's less what the bare slabs gain in DFT.", "check_against_measurements": {"summary": "The works were compared with published values for 30 pairs. The 6 pairs of solid elements, whose values rest on estimated surface energies, were 0.27 J/m² off (root mean square), but the 24 of a metal on a carbide, nitride or boride, mostly measured as liquid drops and then raised by 28% (the median by which the solid metals' calculated surface energies exceed their liquids' measured surface tensions), were 1.3 J/m² too high on average, and their differences hardly beat predicting none (1.15 against 1.26 J/m²). The work functions of 41 faces, nearly all of elements, were 0.31 eV off, and 0.11 eV too low on average. Works between other compounds, and the distance, are unchecked. About a fifth of the library was added after this comparison: most of its magnets, ordered alloys and semimetals, every crystal of over 24 atoms, and those with Pr, Nd or a noble gas.", "properties": {"work of separation": {"bar": "missed, with an error in a change of 1.18 J/m², against a bar of 0.45 and 1.44 for predicting no change", "least_change_taken_as_resolved": "1.45 J/m²"}, "contact potential": {"bar": "missed, with an error in a change of 0.41 eV, against a bar of 0.30 and 0.82 for predicting no change", "least_change_taken_as_resolved": "0.45 eV"}}}, "warnings": ["Nothing tests how far the two crystals would react in time, or whether this interface could be grown. Other faces, endings or oxygen contents can give very different values."], "caution": "Some of these results are doubtful; see the notes after them.", "substrate": {"formula": "V2B3", "space_group": "Cmcm", "lattice_lengths_A": [3.02, 18.328, 2.968], "face": "(010)", "cells_in_the_ending": 1, "outer_planes_before_relaxing": "V, B at 0.7 Å, B at 1.6 Å, V at 2.5 Å", "on_the_relaxed_bare_face": "each element's outermost atom lies at a depth of 0.0 Å for V and 0.6 Å for B", "bare_work_function_eV": 4.14}, "film": {"formula": "PtSn2", "space_group": "Fm-3m", "lattice_lengths_A": [6.455, 6.455, 6.455], "face": "(110)", "cells_in_the_ending": 1, "outer_planes_before_relaxing": "PtSn₂, PtSn₂ at 2.3 Å", "on_the_relaxed_bare_face": "each element's outermost atom lies at a depth of 0.0 Å for Sn and 0.3 Å for Pt", "note": "The lattice lengths are the unstrained crystal's, and the bare levels the strained film's.", "bare_work_function_eV": 4.57}, "fit": "3 cells of PtSn₂(110) on 10 of V₂B₃(010), with [001] along [102], in 89.6 Å² and 254 atoms; the film is strained by +3.3% and −1.8% in the plane and −0.4% along its normal", "values": {"work_of_separation_J_per_m2": 3.14, "shortest_distance_across_A": 2.34, "contact_potential_eV": 0.43}, "standard_errors": {}, "definitions": {"work_of_separation_J_per_m2": "The energy to part the interface into two relaxed slabs, with the film still strained.", "shortest_distance_across_A": "The shortest distance between an atom of the substrate and one of the film.", "contact_potential_eV": "The film's work function less the substrate's, on the bare faces that join."}, "search": ["the learned potential PET-MAD, with D3's dispersion, relaxed 32 placings, and has a work of separation of 3.31 J/m² for this one", "V₂B₃ ends, before relaxing and in one cell of its face, in V, B at 0.7 Å, B at 1.6 Å, V at 2.5 Å", "PtSn₂ ends, before relaxing and in one cell of its face, in PtSn₂, PtSn₂ at 2.3 Å"], "other_endings": [], "bonding": "shortest distance across 2.34 Å (Pt–B, the film's atom first); contacts within 1.17 times their covalent radii and 0.7 Å of both atoms' shortest: Pt–B 3.3 per nm² at 2.34–2.50 Å, Pt–V 13.4 per nm² at 2.68–2.88 Å, Sn–V 26.8 per nm² at 2.71–3.08 Å", "structure": {"cell_A": [[5.936, 3.02, 0.0], [-5.936, 12.081, 0.0], [0.0, 0.0, 43.2]], "symbols": "V B B V B B V B B V V B B V B B V B B V V B B V B B V B B V V B B V B B V B B V V B B V B B V B B V V B B V B B V B B V V B B V B B V B B V V B B V B B V B B V V B B V B B V B B V V B B V B B V B B V V B B V B B V B B V V B B V B B V B B V V B B V B B V B B V V B B V B B V B B V V B B V B B V B B V V B B V B B V B B V V B B V B B V B B V V B B V B B V B B V V B B V B B V B B V V B B V B B V B B V Pt Sn Sn Pt Sn Sn Pt Sn Sn Pt Sn Sn Pt Sn Sn Pt Sn Sn Pt Sn Sn Pt Sn Sn Pt Sn Sn Pt Sn Sn Pt Sn Sn Pt Sn Sn Pt Sn Sn Pt Sn Sn Pt Sn Sn Pt Sn Sn Pt Sn Sn Pt Sn Sn", "substrate_atoms": 200, "positions_from_the_learned_potential_A": [[-2.22, 7.55, 6.56], [-0.74, 6.04, 7.07], [-2.23, 9.06, 8.04], [-0.74, 7.55, 8.94], [-2.23, 9.06, 9.77], [-0.74, 6.04, 10.63], [-2.23, 7.55, 11.49], [-0.74, 9.06, 12.35], [-2.23, 9.06, 13.29], [-0.74, 7.55, 13.95], [-2.23, 9.06, 15.6], [-0.74, 7.55, 16.26], [-2.23, 7.55, 17.2], [-0.74, 9.06, 18.06], [-2.22, 7.55, 18.92], [-0.74, 7.55, 19.77], [-2.22, 6.04, 20.62], [-0.74, 7.54, 21.5], [-2.22, 7.54, 22.37], [-0.71, 6.06, 23.12], [-2.22, 10.57, 6.56], [-0.74, 9.06, 7.07], [-2.23, 12.08, 8.04], [-0.74, 10.57, 8.94], [-2.23, 12.08, 9.77], [-0.74, 9.06, 10.63], [-2.23, 10.57, 11.49], [-0.74, 12.08, 12.35], [-2.23, 12.08, 13.29], [-0.74, 10.57, 13.95], [-2.23, 12.08, 15.6], [-0.74, 10.57, 16.26], [-2.23, 10.57, 17.2], [-0.74, 12.08, 18.06], [-2.22, 10.57, 18.91], [-0.74, 10.57, 19.77], [-2.22, 9.06, 20.61], [-0.74, 10.57, 21.5], [-2.23, 10.57, 22.41], [-0.78, 9.06, 23.05], [-2.22, 13.59, 6.56], [-0.74, 12.08, 7.07], [3.71, 3.02, 8.04], [-0.74, 13.59, 8.94], [3.71, 3.02, 9.77], [-0.74, 12.08, 10.63], [-2.23, 13.59, 11.49], [5.19, 3.02, 12.35], [3.71, 3.02, 13.29], [-0.74, 13.59, 13.95], [3.71, 3.02, 15.6], [-0.74, 13.59, 16.26], [-2.23, 13.59, 17.2], [5.19, 3.02, 18.06], [-2.23, 13.59, 18.92], [-0.74, 13.59, 19.76], [-2.23, 12.08, 20.61], [-0.75, 13.58, 21.49], [-2.23, 13.59, 22.36], [-0.78, 12.09, 23.07], [0.74, 1.51, 6.56], [-3.71, 12.08, 7.07], [0.74, 3.02, 8.04], [2.23, 1.51, 8.94], [0.74, 3.02, 9.77], [-3.71, 12.08, 10.63], [0.74, 1.51, 11.49], [2.23, 3.02, 12.35], [0.74, 3.02, 13.29], [2.23, 1.51, 13.95], [0.74, 3.02, 15.6], [2.23, 1.51, 16.26], [0.74, 1.51, 17.2], [2.23, 3.02, 18.06], [0.74, 1.51, 18.92], [2.22, 1.51, 19.77], [-5.2, 12.08, 20.62], [2.22, 1.52, 21.5], [0.74, 1.51, 22.42], [-3.69, 12.05, 23.01], [0.74, 4.53, 6.56], [2.23, 3.01, 7.07], [0.74, 6.04, 8.04], [2.23, 4.53, 8.94], [0.74, 6.04, 9.77], [2.23, 3.02, 10.63], [0.74, 4.53, 11.49], [2.23, 6.04, 12.35], [0.74, 6.04, 13.29], [2.23, 4.53, 13.95], [0.74, 6.04, 15.6], [2.23, 4.53, 16.26], [0.74, 4.53, 17.2], [2.23, 6.04, 18.06], [0.74, 4.53, 18.92], [2.23, 4.54, 19.77], [0.74, 3.03, 20.63], [2.23, 4.54, 21.51], [0.75, 4.54, 22.38], [2.28, 3.04, 23.09], [0.74, 7.55, 6.56], [2.23, 6.04, 7.07], [0.74, 9.06, 8.04], [2.23, 7.55, 8.94], [0.74, 9.06, 9.77], [2.23, 6.04, 10.63], [0.74, 7.55, 11.49], [2.23, 9.06, 12.35], [0.74, 9.06, 13.29], [2.23, 7.55, 13.95], [0.74, 9.06, 15.6], [2.23, 7.55, 16.26], [0.74, 7.55, 17.2], [2.23, 9.06, 18.06], [0.74, 7.55, 18.92], [2.23, 7.55, 19.78], [0.75, 6.04, 20.63], [2.24, 7.54, 21.52], [0.74, 7.56, 22.38], [2.2, 6.04, 23.12], [0.74, 10.57, 6.56], [2.23, 9.06, 7.07], [0.74, 12.08, 8.04], [-3.71, 7.55, 8.94], [0.74, 12.08, 9.77], [2.23, 9.06, 10.63], [0.74, 10.57, 11.49], [-3.71, 9.06, 12.35], [0.74, 12.08, 13.29], [2.23, 10.57, 13.95], [0.74, 12.08, 15.6], [-3.71, 7.55, 16.26], [0.74, 10.57, 17.2], [-3.71, 9.06, 18.06], [0.74, 10.57, 18.92], [2.23, 10.57, 19.77], [0.74, 9.06, 20.63], [-3.71, 7.55, 21.49], [0.74, 10.57, 22.41], [2.24, 9.07, 23.04], [-5.19, 10.57, 6.56], [-3.71, 9.06, 7.07], [-5.19, 12.08, 8.04], [-3.71, 10.57, 8.94], [-5.19, 12.08, 9.77], [-3.71, 9.06, 10.63], [-5.19, 10.57, 11.49], [-3.71, 12.08, 12.35], [-5.19, 12.08, 13.29], [-3.71, 10.57, 13.95], [-5.19, 12.08, 15.6], [-3.71, 10.57, 16.26], [0.74, 13.59, 17.2], [-3.71, 12.08, 18.06], [0.74, 13.59, 18.91], [-3.71, 10.57, 19.76], [0.74, 12.08, 20.63], [-3.71, 10.56, 21.48], [0.73, 13.58, 22.39], [-3.66, 9.07, 23.03], [3.71, 4.53, 6.56], [5.2, 3.01, 7.07], [3.71, 6.04, 8.04], [-0.74, 1.51, 8.94], [3.71, 6.04, 9.77], [5.19, 3.02, 10.63], [3.71, 4.53, 11.49], [-0.74, 3.02, 12.35], [3.71, 6.04, 13.29], [5.19, 4.53, 13.95], [3.71, 6.04, 15.6], [-0.74, 1.51, 16.26], [3.71, 4.53, 17.2], [-0.74, 3.02, 18.06], [3.71, 4.53, 18.92], [-0.74, 1.51, 19.77], [3.71, 3.03, 20.62], [5.2, 4.52, 21.51], [3.71, 4.55, 22.4], [5.15, 2.98, 23.07], [-2.22, 4.53, 6.56], [-0.74, 3.01, 7.07], [-2.23, 6.04, 8.04], [-0.74, 4.53, 8.94], [-2.23, 6.04, 9.77], [-0.74, 3.02, 10.63], [-2.23, 4.53, 11.49], [-0.74, 6.04, 12.35], [-2.23, 6.04, 13.29], [-0.74, 4.53, 13.95], [-2.23, 6.04, 15.6], [-0.74, 4.53, 16.26], [3.71, 7.55, 17.2], [-0.74, 6.04, 18.06], [-2.23, 4.53, 18.92], [-0.74, 4.53, 19.77], [3.71, 6.05, 20.63], [-0.75, 4.55, 21.51], [-2.22, 4.54, 22.45], [-0.74, 3.05, 23.03], [1.31, 4.3, 36.35], [3.8, 3.04, 36.64], [0.8, 1.53, 36.64], [5.27, 3.8, 34.22], [-0.19, 3.52, 34.3], [2.81, 5.08, 34.3], [1.31, 4.3, 32.02], [3.8, 3.04, 32.02], [0.81, 1.54, 32.02], [5.27, 3.8, 29.74], [-0.16, 3.54, 29.75], [2.78, 5.06, 29.74], [1.22, 4.33, 27.66], [3.72, 3.15, 27.54], [0.87, 1.56, 27.41], [0.73, 1.46, 24.72], [0.66, 4.32, 25.07], [3.9, 4.71, 25.08], [-0.67, 8.33, 36.35], [1.82, 7.07, 36.64], [-1.18, 5.56, 36.64], [3.29, 7.83, 34.22], [-2.17, 7.55, 34.3], [0.83, 9.1, 34.3], [-0.67, 8.33, 32.02], [1.82, 7.07, 32.02], [-1.17, 5.56, 32.02], [3.29, 7.83, 29.74], [-2.14, 7.57, 29.75], [0.81, 9.09, 29.74], [-0.74, 8.16, 27.48], [1.9, 6.96, 27.5], [-1.26, 5.46, 27.39], [-2.25, 4.59, 24.94], [-2.37, 7.57, 25.13], [0.76, 7.84, 25.02], [-2.65, 12.36, 36.35], [-0.15, 11.1, 36.64], [-3.16, 9.59, 36.64], [1.31, 11.85, 34.22], [-4.15, 11.58, 34.3], [-1.15, 13.13, 34.3], [-2.64, 12.36, 32.02], [-0.16, 11.09, 32.02], [-3.15, 9.59, 32.02], [1.31, 11.85, 29.74], [-4.12, 11.6, 29.75], [-1.17, 13.11, 29.74], [-2.56, 12.45, 27.61], [-0.2, 10.96, 27.22], [-3.22, 9.74, 27.42], [0.78, 10.63, 24.72], [-5.04, 10.56, 25.01], [-2.38, 13.28, 25.04]], "relaxed_positions_A": [[-2.22, 7.55, 6.56], [-0.74, 6.04, 7.07], [-2.23, 9.06, 8.04], [-0.74, 7.55, 8.94], [-2.23, 9.06, 9.77], [-0.74, 6.04, 10.63], [-2.23, 7.55, 11.49], [-0.74, 9.06, 12.35], [-2.23, 9.06, 13.29], [-0.74, 7.55, 13.95], [-2.23, 9.06, 15.6], [-0.74, 7.55, 16.26], [-2.23, 7.55, 17.2], [-0.74, 9.06, 18.06], [-2.22, 7.55, 18.93], [-0.74, 7.55, 19.79], [-2.23, 6.04, 20.64], [-0.74, 7.55, 21.54], [-2.22, 7.54, 22.42], [-0.72, 6.04, 23.14], [-2.22, 10.57, 6.56], [-0.74, 9.06, 7.07], [-2.23, 12.08, 8.04], [-0.74, 10.57, 8.94], [-2.23, 12.08, 9.77], [-0.74, 9.06, 10.63], [-2.23, 10.57, 11.49], [-0.74, 12.08, 12.35], [-2.23, 12.08, 13.29], [-0.74, 10.57, 13.95], [-2.23, 12.08, 15.6], [-0.74, 10.57, 16.26], [-2.23, 10.57, 17.2], [-0.74, 12.08, 18.06], [-2.22, 10.57, 18.92], [-0.74, 10.57, 19.79], [-2.22, 9.06, 20.64], [-0.74, 10.58, 21.53], [-2.22, 10.58, 22.44], [-0.78, 9.08, 23.09], [-2.22, 13.59, 6.56], [-0.74, 12.08, 7.07], [3.71, 3.02, 8.04], [-0.74, 13.59, 8.94], [3.71, 3.02, 9.77], [-0.74, 12.08, 10.63], [-2.23, 13.59, 11.49], [5.19, 3.02, 12.35], [3.71, 3.02, 13.29], [-0.74, 13.59, 13.95], [3.71, 3.02, 15.6], [-0.74, 13.59, 16.26], [-2.23, 13.59, 17.2], [5.19, 3.02, 18.06], [-2.23, 13.59, 18.92], [-0.74, 13.59, 19.79], [-2.23, 12.08, 20.64], [-0.75, 13.59, 21.52], [-2.23, 13.59, 22.4], [-0.78, 12.08, 23.1], [0.74, 1.51, 6.56], [-3.71, 12.08, 7.07], [0.74, 3.02, 8.04], [2.23, 1.51, 8.94], [0.74, 3.02, 9.77], [-3.71, 12.08, 10.63], [0.74, 1.51, 11.49], [2.23, 3.02, 12.35], [0.74, 3.02, 13.29], [2.23, 1.51, 13.95], [0.74, 3.02, 15.6], [2.23, 1.51, 16.26], [0.74, 1.51, 17.2], [2.23, 3.02, 18.06], [0.74, 1.51, 18.93], [2.22, 1.51, 19.79], [-5.2, 12.08, 20.63], [2.22, 1.51, 21.53], [0.74, 1.5, 22.45], [-3.69, 12.06, 23.05], [0.74, 4.53, 6.56], [2.23, 3.01, 7.07], [0.74, 6.04, 8.04], [2.23, 4.53, 8.94], [0.74, 6.04, 9.77], [2.23, 3.02, 10.63], [0.74, 4.53, 11.49], [2.23, 6.04, 12.35], [0.74, 6.04, 13.29], [2.23, 4.53, 13.95], [0.74, 6.04, 15.6], [2.23, 4.53, 16.26], [0.74, 4.53, 17.2], [2.23, 6.04, 18.06], [0.74, 4.53, 18.93], [2.23, 4.53, 19.8], [0.74, 3.02, 20.65], [2.23, 4.54, 21.55], [0.74, 4.52, 22.42], [2.26, 3.01, 23.12], [0.74, 7.55, 6.56], [2.23, 6.04, 7.07], [0.74, 9.06, 8.04], [2.23, 7.55, 8.94], [0.74, 9.06, 9.77], [2.23, 6.04, 10.63], [0.74, 7.55, 11.49], [2.23, 9.06, 12.35], [0.74, 9.06, 13.29], [2.23, 7.55, 13.95], [0.74, 9.06, 15.6], [2.23, 7.55, 16.26], [0.74, 7.55, 17.2], [2.23, 9.06, 18.06], [0.74, 7.55, 18.93], [2.23, 7.55, 19.8], [0.75, 6.04, 20.66], [2.23, 7.55, 21.54], [0.74, 7.57, 22.42], [2.2, 6.04, 23.15], [0.74, 10.57, 6.56], [2.23, 9.06, 7.07], [0.74, 12.08, 8.04], [-3.71, 7.55, 8.94], [0.74, 12.08, 9.77], [2.23, 9.06, 10.63], [0.74, 10.57, 11.49], [-3.71, 9.06, 12.35], [0.74, 12.08, 13.29], [2.23, 10.57, 13.95], [0.74, 12.08, 15.6], [-3.71, 7.55, 16.26], [0.74, 10.57, 17.2], [-3.71, 9.06, 18.06], [0.74, 10.57, 18.92], [2.23, 10.57, 19.79], [0.74, 9.06, 20.65], [-3.71, 7.55, 21.52], [0.75, 10.58, 22.44], [2.24, 9.08, 23.06], [-5.19, 10.57, 6.56], [-3.71, 9.06, 7.07], [-5.19, 12.08, 8.04], [-3.71, 10.57, 8.94], [-5.19, 12.08, 9.77], [-3.71, 9.06, 10.63], [-5.19, 10.57, 11.49], [-3.71, 12.08, 12.35], [-5.19, 12.08, 13.29], [-3.71, 10.57, 13.95], [-5.19, 12.08, 15.6], [-3.71, 10.57, 16.26], [0.74, 13.59, 17.2], [-3.71, 12.08, 18.06], [0.74, 13.59, 18.92], [-3.71, 10.57, 19.78], [0.74, 12.08, 20.64], [-3.71, 10.56, 21.51], [0.73, 13.58, 22.42], [-3.66, 9.07, 23.07], [3.71, 4.53, 6.56], [5.2, 3.01, 7.07], [3.71, 6.04, 8.04], [-0.74, 1.51, 8.94], [3.71, 6.04, 9.77], [5.19, 3.02, 10.63], [3.71, 4.53, 11.49], [-0.74, 3.02, 12.35], [3.71, 6.04, 13.29], [5.19, 4.53, 13.95], [3.71, 6.04, 15.6], [-0.74, 1.51, 16.26], [3.71, 4.53, 17.2], [-0.74, 3.02, 18.06], [3.71, 4.53, 18.93], [-0.74, 1.51, 19.79], [3.71, 3.03, 20.65], [5.2, 4.52, 21.54], [3.71, 4.54, 22.44], [5.16, 2.99, 23.1], [-2.22, 4.53, 6.56], [-0.74, 3.01, 7.07], [-2.23, 6.04, 8.04], [-0.74, 4.53, 8.94], [-2.23, 6.04, 9.77], [-0.74, 3.02, 10.63], [-2.23, 4.53, 11.49], [-0.74, 6.04, 12.35], [-2.23, 6.04, 13.29], [-0.74, 4.53, 13.95], [-2.23, 6.04, 15.6], [-0.74, 4.53, 16.26], [3.71, 7.55, 17.2], [-0.74, 6.04, 18.06], [-2.23, 4.53, 18.93], [-0.74, 4.53, 19.8], [3.71, 6.04, 20.65], [-0.75, 4.54, 21.54], [-2.22, 4.53, 22.48], [-0.74, 3.03, 23.07], [1.3, 4.3, 36.4], [3.79, 3.04, 36.69], [0.79, 1.53, 36.69], [5.26, 3.8, 34.26], [-0.2, 3.52, 34.35], [2.8, 5.08, 34.35], [1.3, 4.3, 32.07], [3.79, 3.04, 32.07], [0.8, 1.53, 32.07], [5.26, 3.8, 29.79], [-0.17, 3.54, 29.79], [2.78, 5.06, 29.79], [1.23, 4.34, 27.71], [3.72, 3.13, 27.59], [0.86, 1.58, 27.47], [0.74, 1.45, 24.8], [0.64, 4.34, 25.08], [3.9, 4.7, 25.1], [-0.68, 8.33, 36.4], [1.81, 7.07, 36.69], [-1.19, 5.56, 36.69], [3.28, 7.82, 34.26], [-2.18, 7.55, 34.35], [0.82, 9.1, 34.35], [-0.67, 8.33, 32.07], [1.81, 7.07, 32.07], [-1.18, 5.56, 32.07], [3.28, 7.82, 29.79], [-2.15, 7.57, 29.79], [0.8, 9.09, 29.79], [-0.76, 8.19, 27.57], [1.88, 6.98, 27.53], [-1.27, 5.48, 27.43], [-2.25, 4.59, 24.98], [-2.34, 7.54, 25.11], [0.78, 7.87, 25.04], [-2.66, 12.35, 36.4], [-0.16, 11.09, 36.69], [-3.17, 9.59, 36.69], [1.3, 11.85, 34.26], [-4.16, 11.58, 34.35], [-1.16, 13.13, 34.35], [-2.65, 12.36, 32.07], [-0.17, 11.09, 32.07], [-3.16, 9.59, 32.07], [1.3, 11.85, 29.79], [-4.13, 11.6, 29.79], [-1.18, 13.11, 29.79], [-2.59, 12.46, 27.68], [-0.26, 10.95, 27.25], [-3.21, 9.73, 27.46], [0.76, 10.67, 24.78], [-5.0, 10.56, 25.05], [-2.35, 13.28, 25.06]], "largest_force_eV_per_A": 0.014}, "notes_on_the_results": {"warnings": ["The joined cell has rearranged, moving an atom of Pt in PtSn₂ by 1.6 Å, and another search could end elsewhere."]}, "run_times": ["structure search with the learned potential PET-MAD and D3 (254 atoms): 411 s on 16 vCPUs (Intel Xeon).", "r²SCAN+rVV10 relaxation of a slab in our DFT code, 3 runs (54 to 254 atoms): 122 to 1,577 s each on 16 vCPUs (AMD EPYC, Intel Xeon).", "r²SCAN+rVV10 single point of a slab in our DFT code, 2 runs (200 to 254 atoms): 324 to 358 s each on 60 vCPUs (Intel Xeon).", "r²SCAN+rVV10 single point of a slab in our DFT code (54 atoms): 84 s on 16 vCPUs (AMD EPYC)."]}